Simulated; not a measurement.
{"formula": "Y3Ni2Sn7", "space_group": "Cmmm", "property": "Mössbauer parameters", "of": {"nucleus": "119Sn"}, "method": {"name": "r²SCAN", "program": "dft", "known_error": "In our tests its isomer shifts missed 27 measured ones by 0.12 mm/s on average, and its splittings were typically a quarter off, and too large for tin(II)."}, "notes": ["The parameters are for atoms at rest. Velocities are for the γ ray of 23.87 keV. The splitting has the sign of eQVzz, for the excited level's tabulated quadrupole moment Q of −132 mb (Stone, IAEA, INDC(NDS)-0833, 2021). A site's number counts its element's sites in the structure's order.", "The isomer shift is against CaSnO₃ or SnO₂, from the density at the nucleus by a straight line that is fitted to the measured shifts of 27 sites. How well it ranks similar crystals hasn't been tested.", "Spin–orbit coupling is left out, which can move the gradients at and beside Sn. In our tests it moved some heavy elements' by next to nothing, and Bi's in Bi₂Se₃ by over half."], "structure": {"cell": {"a": 4.566, "b": 27.055, "c": 4.496}, "sites": [["Y", "2a", 0, 0, 0], ["Y", "4j", 0, 0.3153, 0.5], ["Ni", "4i", 0, 0.1288, 0], ["Sn", "2c", 0.5, 0, 0.5], ["Sn", "4i", 0, 0.2188, 0], ["Sn", "4i", 0, 0.41, 0], ["Sn", "4j", 0, 0.0889, 0.5]], "relaxed_in": "r²SCAN", "starting_structure": "a calculated one from the Alexandria database"}, "values": {"sites": {"Sn1": {"isomer_shift_mm_per_s": 2.36, "quadrupole_splitting_mm_per_s": -1.59, "Vzz_1e21_V_per_m2": 19.1, "asymmetry": 0.06, "Vzz_axis": "along b"}, "Sn2": {"isomer_shift_mm_per_s": 1.81, "quadrupole_splitting_mm_per_s": -0.92, "Vzz_1e21_V_per_m2": 11.1, "asymmetry": 0.04, "Vzz_axis": "along a"}, "Sn3": {"isomer_shift_mm_per_s": 2.03, "quadrupole_splitting_mm_per_s": -1.41, "Vzz_1e21_V_per_m2": 16.9, "asymmetry": 0.22, "Vzz_axis": "along c"}, "Sn4": {"isomer_shift_mm_per_s": 2.08, "quadrupole_splitting_mm_per_s": -1.64, "Vzz_1e21_V_per_m2": 19.7, "asymmetry": 0.13, "Vzz_axis": "along a"}}, "mean_isomer_shift_mm_per_s": 2.03}, "ground_state": {"method": "r²SCAN", "program": "dft", "energy_above_hull_meV_per_atom": 55, "magnetic_order": "none"}, "notes_on_the_results": {"notes": ["By Löwdin's projections, Sn1's valence shell holds 1.49 s and 2.60 p electrons, of which the p orbital along the axis of Vzz holds 0.71 electrons, and the two across it 0.94 each on average; Sn3's valence shell holds 1.44 s and 2.80 p electrons, of which the p orbital along the axis of Vzz holds 0.82 electrons, and the two across it 0.99 each on average; Sn4's valence shell holds 1.45 s and 2.77 p electrons, of which the p orbital along the axis of Vzz holds 0.79 electrons, and the two across it 0.99 each on average. These counts move charge from anions to cations, so they compare only between sites with like neighbours, and to about 0.03 electron. In our tests such counts followed large changes of a gradient, but not always those of about 10%. In a few test crystals an s electron was worth about +3.6 mm/s of shift, and a p electron −0.4."]}, "run_times": {"this_property": ["r²SCAN single point with electric field gradients, 2 runs (12 atoms): 21 s (324 k-points) and 32 s (672 k-points) on 16 vCPUs (Intel Xeon).", "r²SCAN single point (12 atoms, 324 k-points): 33 s on 16 vCPUs (Intel Xeon).", "Together these used 23 vCPU-minutes."]}}